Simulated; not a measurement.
{"film": "amorphous In–Zn oxide (In:Zn = 1:3)", "defect": "an oxygen vacancy", "method": "Plane-wave PAW DFT in VASP 6.6.1, with the potentials In_d, Ga_d_GW, Zn, O and H, at 450 eV, in a periodic amorphous cell of about 72 metal atoms, made self-consistent at the one k-point (¼, ¼, ¼). Each run begins with a rough one in PBEsol, which in a charged cell gives a BRMIX warning, as it starts from neutral atoms. Every run is a single point at a structure that r²SCAN relaxed in our DFT code, in a cell that a learned potential had quenched. A defect's structure is a minimum from a search about one site. It needn't be the lowest there, nor its charge the stable one. The cell has one defect for about 100 O, and a uniform background cancels any charge. Its O are matched to the perfect film's by the least movement, which also names any vacant site, and a distance from the defect is from the nearest of that site and its H. The O K edge is the absorption of X-rays by one O's 1s electron, in the dipole approximation, as the mean of three polarisations. The cell is made self-consistent, without spin, with a whole 1s electron or half of one taken from that O and from the cell, in the meta-GGA r²SCAN or LAK. With that density held, the empty levels are found at four special k-points. A line's energy is its level, plus the cost in total energy of the whole hole in the same functional, plus one constant for each method, which puts crystalline ZnO's highest peak at 537.6 eV, the median of seven published spectra, which span 1.1 eV. Lines are Gaussians, 1 eV wide at half height, and there are no vibrations or excitations of a second electron. Everything is for 528 to 548 eV. The edge is where the cross-section first reaches 0.25 Mb, the mean energy is weighted by it, and a peak is a maximum that stands out by 3% of the highest. An initial-state shift is the depth of r²SCAN's 1s level with no hole, less the mean in the perfect cell. For that, the levels of the half of the atoms that lie furthest from the defect are aligned with the perfect cell's. The O is the hydroxyl's, or at a vacancy the one within 4 Å whose level the vacancy changes most, up or down. It's compared with the O at the same site of the perfect film. A film's spectrum would be the mean over all its O. In, Ga and Zn count as bonded to O within 2.65, 2.35 and 2.5 Å, and to H within 2.45, 2.2 and 2.25, and H to O within 1.3.", "film's_making": "The film is modelled by 7 cubic, periodic and stoichiometric cells of 153 atoms, with no surface and no hydrogen of their own. A learned potential cooled each from a melt, at 30 K/ps from 1,900 to 700 K, at no pressure. Most compositions were cooled more slowly, but those like this one then tend to crystallise. 3 more of this film's cells were dropped for beginning to crystallise. r²SCAN relaxed the cells to zero pressure, though a cube keeps a shear stress of about 1 GPa, and aged them: it put a vacancy (neutral, and +2) or a proton at each O, or a hydride beside each metal atom, relaxed, undid that and relaxed again, and kept any form that was over 0.04 eV lower with no O–O or metal–metal bond. A wider search can still find lower ones. A sputtered or ALD film isn't made so, and its structure may differ.", "known_errors": "At three sites in r²SCAN with a whole hole, a 3×3×3 mesh in place of the four k-points changed the cross-section by 1% on average, and moved the edge and peaks by at most 0.1 eV, though a faint peak can come or go. No larger cell was tried, and no second code has repeated a spectrum.", "lab_check": "Six measured peaks of crystalline β-Ga₂O₃, In₂O₃ and Mg(OH)₂ were compared with our nearest ones. On the scale that we had fixed beforehand, from the highest peaks of ZnO and MgO, r²SCAN's with a whole hole were 1.0 eV off on average, or 30% of the peaks' spacing, which misses our bar of 15%. That matched different peaks of MgO, so after seeing the spectra we set the scale here on ZnO alone. On it the miss is 0.5 eV (15%) with a whole hole in either functional, which is no fresh test. Half a hole does as well on the oxides, but gives no separate first peak in the hydroxide. The heights weren't checked, and we found no measured spectrum of a film like these or of a defect.", "series": "O K edges: oxygen vacancies in amorphous In–Zn oxide (In:Zn = 1:3)", "cell": {"name": "cell 3, site 128", "atoms_with_no_defect": "In18 Zn54 O81", "side_Å": 12.39, "film's_density_g/cm³": 6.03}, "charge": "0", "metals_about_the_vacant_site_in_the_perfect_film": "InZn3", "atoms_within_4_Å_of_the_defect_or_described_below,_by_their_numbers_in_this_cell,_xyz_in_Å": "the vacant site: 0.00 0.00 0.00; Zn 65: 0.43 1.48 0.72; Zn 44: 1.62 -0.58 -0.37; In 5: -0.76 0.54 -1.74; Zn 64: -0.98 -1.76 1.37; O 140: -2.54 1.15 -0.76; O 81: -0.11 -1.32 -2.58; O 117: -0.94 1.65 2.25; O 73: 0.64 -2.17 2.21; O 113: 1.67 -2.61 -0.69; In 11: -2.81 1.10 1.39; O 142: 3.01 -0.97 1.05; O 149: 2.59 -0.27 -2.09; O 98: 2.18 2.07 1.47; O 135: -2.72 -1.06 1.68; O 109: 0.14 3.46 0.19; O 90: -1.21 -3.34 0.26; O 125: -0.02 2.08 -2.89; In 15: -0.12 -3.27 -1.65", "O": "atom 73", "is": "the most changed O within 4 Å", "neighbours_(and_how_many_O_each_metal_has)": "Zn at 1.87 Å (3 O), Zn at 2.00 Å (5 O), Zn at 2.01 Å (4 O), In at 2.26 Å (6 O)", "from_the_defect_Å": 3.16, "in_the_perfect_film": "Zn at 1.93 Å (4 O), Zn at 1.96 Å (4 O), Zn at 2.00 Å (4 O), In at 2.26 Å (6 O)", "moved_from_there_Å": 0.05, "initial-state_shift_in_r²SCAN_eV": 0.11, "of_which_the_change_from_the_perfect_film_eV": 0.24, "absorption_in_the_perfect_film": {"cross-section_in_Mb_at_every_0.5_eV_from_528_eV": {"r²SCAN, whole hole": "0.00 0.00 0.00 0.00 0.00 0.01 0.05 0.11 0.21 0.39 0.68 1.04 1.20 0.98 0.77 0.76 0.81 0.77 0.66 0.62 0.61 0.60 0.61 0.64 0.64 0.63 0.61 0.54 0.49 0.44 0.42 0.42 0.40 0.38 0.37 0.34 0.30 0.29 0.30 0.33 0.38", "r²SCAN, half a hole": "0.00 0.00 0.00 0.00 0.02 0.05 0.09 0.15 0.24 0.37 0.62 1.01 1.13 0.99 0.92 0.95 0.96 0.89 0.80 0.74 0.72 0.73 0.75 0.75 0.78 0.80 0.74 0.67 0.60 0.57 0.56 0.52 0.49 0.47 0.45 0.41 0.36 0.33 0.35 0.40 0.42", "LAK, whole hole": "0.00 0.00 0.00 0.00 0.00 0.02 0.05 0.12 0.23 0.43 0.74 1.08 1.17 0.91 0.71 0.71 0.76 0.73 0.63 0.59 0.57 0.57 0.59 0.62 0.63 0.62 0.60 0.53 0.47 0.42 0.40 0.40 0.39 0.37 0.36 0.33 0.30 0.29 0.30 0.33 0.38"}, "peaks_in_eV_(and_Mb)": {"r²SCAN, whole hole": "533.9 (1.20), 536.1 (0.82), 539.7 (0.65)", "r²SCAN, half a hole": "533.9 (1.14), 535.8 (0.97), 540.4 (0.80)", "LAK, whole hole": "533.8 (1.19), 536.1 (0.77), 539.7 (0.63)"}, "edge_eV": {"r²SCAN, whole hole": 532.15, "r²SCAN, half a hole": 532.06, "LAK, whole hole": 532.06}, "mean_energy_eV": {"r²SCAN, whole hole": 538.58, "r²SCAN, half a hole": 538.8, "LAK, whole hole": 538.53}}, "absorption_with_the_defect": {"cross-section_in_Mb_at_every_0.5_eV_from_528_eV": {"r²SCAN, whole hole": "0.00 0.00 0.00 0.00 0.00 0.02 0.07 0.19 0.37 0.53 0.68 0.92 1.09 0.93 0.70 0.63 0.66 0.71 0.66 0.61 0.60 0.59 0.58 0.65 0.67 0.64 0.65 0.60 0.53 0.47 0.45 0.43 0.39 0.39 0.41 0.41 0.38 0.35 0.33 0.31 0.34", "r²SCAN, half a hole": "0.00 0.00 0.00 0.00 0.02 0.05 0.12 0.28 0.46 0.51 0.60 0.93 1.13 0.98 0.83 0.78 0.82 0.83 0.77 0.72 0.68 0.66 0.72 0.76 0.76 0.80 0.78 0.72 0.64 0.61 0.58 0.51 0.47 0.49 0.50 0.50 0.45 0.40 0.36 0.38 0.39", "LAK, whole hole": "0.00 0.00 0.00 0.00 0.00 0.02 0.09 0.23 0.39 0.53 0.69 0.93 1.06 0.87 0.65 0.59 0.62 0.67 0.63 0.58 0.57 0.56 0.56 0.64 0.67 0.63 0.63 0.58 0.50 0.45 0.42 0.41 0.39 0.38 0.40 0.40 0.38 0.34 0.32 0.31 0.34"}, "peaks_in_eV_(and_Mb)": {"r²SCAN, whole hole": "534.0 (1.09), 536.5 (0.71), 539.8 (0.68)", "r²SCAN, half a hole": "534.0 (1.13), 536.3 (0.84), 540.6 (0.80)", "LAK, whole hole": "533.9 (1.06), 536.6 (0.67), 539.8 (0.67)"}, "edge_eV": {"r²SCAN, whole hole": 531.68, "r²SCAN, half a hole": 531.43, "LAK, whole hole": 531.57}, "mean_energy_eV": {"r²SCAN, whole hole": 538.7, "r²SCAN, half a hole": 538.85, "LAK, whole hole": 538.66}}, "change_from_the_perfect_film_eV": {"edge": {"r²SCAN, whole hole": -0.47, "r²SCAN, half a hole": -0.63, "LAK, whole hole": -0.49}, "mean energy": {"r²SCAN, whole hole": 0.12, "r²SCAN, half a hole": 0.05, "LAK, whole hole": 0.13}}, "run_times": ["r²SCAN ground state, with core levels and field gradients, in VASP, 2 runs (152 to 153 atoms): 362 to 624 s each on 16 vCPUs (AMD EPYC).", "r²SCAN single point with a core hole, and its absorption at that density, in VASP, 2 runs (152 to 153 atoms): 1,214 to 1,636 s each on 16 vCPUs (Intel Xeon).", "r²SCAN single point with half a core hole, and its absorption at that density, in VASP, 2 runs (152 to 153 atoms): 1,072 to 1,259 s each on 16 vCPUs (AMD EPYC, Intel Xeon).", "LAK single point with a core hole, and its absorption at that density, in VASP, 2 runs (152 to 153 atoms): 1,254 to 1,392 s each on 16 vCPUs (AMD EPYC, Intel Xeon).", "LAK ground state, with core levels and field gradients, in VASP, 2 runs (152 to 153 atoms): 437 to 683 s each on 16 vCPUs (AMD EPYC, Intel Xeon)."]}